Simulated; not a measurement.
{"formula": "NpSn2S4", "space_group": "Cmmm", "property": "plasma frequency and Fermi velocity", "method": {"name": "r²SCAN+rVV10", "program": "The DFT code and BoltzTraP2 26.3.1", "known_error": "In our tests on 28 metals, its plasma frequencies missed the measured ones by 13% in the median and were mostly too high, most of all in the magnets Fe and FeSn, at 1.7 and 2.6 times the measured."}, "notes": ["BoltzTraP2 interpolated the bands from 1106 irreducible k-points. The sums over the Fermi surface are at 300 K, without spin–orbit coupling. The plasma frequency is Drude's, unscreened. All electrons are taken to have one mean free path λ, which isn't calculated. Correlations that make electrons heavier are left out.", "In reality an actinide's 5f bands are much changed by spin–orbit coupling and by correlation, which are left out, so these figures are only a rough guide wherever those bands reach the Fermi level.", "These are the figures of the magnetic order that is given, and can change much with that order.", "The remaining notes are on the crystal's structure and ground state.", "A partly filled 5f shell has several states in r²SCAN, and a calculation can end in one that is up to 0.1 eV per atom above the lowest, with another gap and another ranking of the magnetic orders.", "The ground state's moments on neptunium are the spins alone, without the orbital moments that spin–orbit coupling brings. The real moments on neptunium, and their order, may be quite different, or they may vanish.", "r²SCAN puts the filled 5f levels of neptunium too high and the empty ones too low, which can close a gap.", "r²SCAN+rVV10 can give a metal moments that are too large, or that the real one lacks, and can choose the wrong order."], "caution": "Some of these results are doubtful; see the notes after them.", "values": {"plasma_frequency_eV": 0.62, "rms_fermi_velocity_1e5_m_per_s": 2.26, "resistivity_times_mean_free_path_1e-16_ohm_m2": 465, "lowest_plasma_frequency_eV": 0.38, "highest_plasma_frequency_eV": 0.83, "resistivity_times_mean_free_path_along_best_axis_1e-16_ohm_m2": 314, "resistivity_times_mean_free_path_along_worst_axis_1e-16_ohm_m2": 752}, "structure": {"cell": {"a": 8.136, "b": 11.488, "c": 4.061}, "sites": [["Np", "2a", 0, 0, 0], ["Sn", "4f", 0.25, 0.25, 0.5], ["S", "4h", 0.2222, 0, 0.5], ["S", "4i", 0, 0.2352, 0]], "relaxed_in": "r²SCAN+rVV10", "starting_structure": "a calculated one from the Alexandria database"}, "ground_state": {"method": "r²SCAN+rVV10", "program": "dft", "energy_above_hull_meV_per_atom": 112, "magnetic_order": "antiferromagnetic", "kind_of_order_is_decided_in_this_method": false}, "notes_on_the_results": {"notes": ["The plasma frequency is 0.83 eV along c, 0.56 along a and 0.38 along b, with a root mean square of 0.62. On their own k-mesh, these sums have 0.078 states per eV and atom at the Fermi level.", "The resistivity times λ is 314 × 10⁻¹⁶ Ω m² along c, 517 along a and 752 along b, with a harmonic mean of 465.", "In this method it has few carriers, whose number rests on a slight overlap of the bands, so these figures are only rough.", "The remaining notes are on the crystal's structure and ground state.", "The ground state's bands, in r²SCAN+rVV10, touch or overlap only slightly, and that functional can close a real gap.", "Its orders lie further apart than couplings of spins could put them, mostly by their fillings of the 5f orbitals, so the order is in doubt."]}, "run_times": {"this_property": ["r²SCAN+rVV10 single point with band energies, 8 runs (14 atoms, 216 k-points, spin-polarised): from 99 s (bands at 154 k-points) to 4.2 min (bands at 553 k-points) on 16 vCPUs (Intel Xeon), summing to 23 min.", "BoltzTraP2, band interpolation and Boltzmann transport, 4 runs (14 atoms, 10 bands): from 3 s (64 irreducible k-points) to 7 s (1,106 irreducible k-points) on 4 vCPUs (AMD EPYC), summing to 18 s.", "Together these used 6.1 vCPU-hours."]}}